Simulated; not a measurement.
{"formula": "Cs2Ba3(P2O7)2", "space_group": "P2_12_12_1", "property": "the gap in a hybrid that is tuned to an exact condition in this crystal", "method": {"name": "an optimally tuned hybrid, starting from the crystal as relaxed in r²SCAN", "program": "Our DFT code; Quantum ESPRESSO 7.5 and the patched development version 8.0dev_s227 for the tuning; Wannier90 4.0.3", "run_in": "an optimally tuned hybrid with r²SCAN's spin–orbit coupling", "in_general": "It is a PBE-based variant of Wing et al.'s hybrid (arXiv:2012.03278). Exact exchange has a share 1/ε∞ at long range. At short range it is tuned until removing an electron from a valence Wannier function costs its level's depth. Elements beyond Ni bring spin–orbit coupling. On 16 simple solids' measured cells, ours missed measured gaps by 0.13 eV on average, 0.4 at worst, allowing for omitted zero-point motion. Quantum ESPRESSO gives the energies, Wannier90 the function, pydefect the images' term and our DFT code the bands. Our own scripts find the share and the function's level and spread, and take spin–orbit coupling and off-mesh edges from a simpler hybrid.", "caveats": ["With r²SCAN's permittivity in place of a hybrid's, this version's gaps lay 0.1 eV under the published method's on average in 16 solids, and 0.3 eV under at most."]}, "notes": ["The crystal as relaxed in r²SCAN was calculated, with no atom moved, in a hybrid based on PBE whose share of exact exchange changes smoothly with the distance between electrons, from one value to another, and is half-way at 1.3 Å. That distance, set by a range parameter of 0.2 per bohr, is held fixed. Quantum ESPRESSO and Wannier90 tuned the share, and our DFT code gave the bands.", "This is the gap of a rigid lattice. Zero-point motion narrows MgO's by 0.5 eV and LiF's by 1.2 (Miglio et al., arXiv:2011.12765; Engel et al., arXiv:2205.04265)."], "caution": "Some of these results are doubtful; see the notes after them.", "structure": {"cell": {"a": 9.017, "b": 9.641, "c": 18.807}, "sites": [["Cs", "4a", 0.0825, 0.1936, 0.127], ["Cs", "4a", 0.2288, 0.6663, 0.8285], ["Ba", "4a", 0.0644, 0.0309, 0.508], ["Ba", "4a", 0.0842, 0.1464, 0.8854], ["Ba", "4a", 0.2501, 0.6671, 0.1631], ["P", "4a", 0.0197, 0.8731, 0.0109], ["P", "4a", 0.1058, 0.9564, 0.714], ["P", "4a", 0.1195, 0.9558, 0.2951], ["P", "4a", 0.2153, 0.5902, 0.4936], ["O", "4a", 0.0034, 0.4832, 0.7254], ["O", "4a", 0.0318, 0.3076, 0.5585], ["O", "4a", 0.0361, 0.4877, 0.2299], ["O", "4a", 0.0463, 0.7649, 0.0681], ["O", "4a", 0.0886, 0.8145, 0.6809], ["O", "4a", 0.1139, 0.0735, 0.6598], ["O", "4a", 0.1162, 0.7156, 0.5045], ["O", "4a", 0.1173, 0.4655, 0.458], ["O", "4a", 0.1475, 0.9936, 0.3728], ["O", "4a", 0.1451, 0.9767, 0.0012], ["O", "4a", 0.1661, 0.3898, 0.9369], ["O", "4a", 0.1761, 0.8095, 0.2803], ["O", "4a", 0.2202, 0.4657, 0.0626], ["O", "4a", 0.2284, 0.0584, 0.2499]], "relaxed_in": "r²SCAN", "starting_structure": "a measured one from the Crystallography Open Database"}, "values": {"band_gap_by_the_optimally_tuned_hybrid_in_eV": 8.53, "excess_of_the_least_direct_gap_over_the_band_gap_by_the_optimally_tuned_hybrid_in_eV": null, "tuned_share_of_exact_exchange_at_short_range_in_%": 35.8, "spread_of_the_Wannier_function_that_it's_tuned_on_in_Å²": 0.94}, "notes_on_the_results": {"notes": ["At long range the share is 38.6%, the inverse of the electronic permittivity, which by perturbation theory in r²SCAN is 2.59, the mean of the principal values 2.59, 2.59 and 2.60.", "The share at short range was tuned on a Wannier function of the topmost isolated valence bands (46 per formula unit). Of the functions nearest to O, which make up 100% of the levels near the valence top, it had the highest mean level in a first trial. Its centre is at O, and its spread is 0.94 Å².", "In exact theory, taking an electron out of the highest filled level costs just that level's depth. A solid's bands are too spread out to show whether a hybrid obeys this, so it is asked of the function. In a cell of 92 atoms, with 0.53 eV added for the hole's periodic images, taking the electron out cost 0.03 eV more than the depth at a share of 35%, and 0.14 eV less than the depth at a share of 39%. A straight line through those gives the tuned share, 35.8%. An error of a tenth in the images' term would move that by 1.2 points.", "Band gap in the tuned hybrid, with r²SCAN's change from spin–orbit coupling: 8.53 eV. Without the coupling the band gap is 8.53 eV, direct, at Γ.", "The hybrid's own run with the coupling didn't finish, so the change that the coupling makes is r²SCAN's. Where that change is large, the gap may be up to 0.2 eV too wide. Whether it is direct with the coupling isn't known."], "on_the_method": {"caveats": ["The hybrid's own run with the coupling didn't finish, so the change that the coupling makes is r²SCAN's. Where that change is large, the gap may be up to 0.2 eV too wide."]}}, "run_times": {"this_calculation": ["Our DFT code, r²SCAN DFPT permittivity and Born charges with their ground state (92 atoms, 8 k-points, further k-points of its own for the field's response): 5.3 min on 16 vCPUs (Intel Xeon).", "pydefect, image-charge correction: 1 s on 4 vCPUs (AMD EPYC).", "Our DFT code, PBE-based global hybrid single point with band energies (92 atoms, 4 k-points, bands at 1 k-point): 43 min on 32 vCPUs (AMD EPYC).", "Our DFT code, range-separated hybrid single point (92 atoms, 4 k-points): 13 min on 32 vCPUs (Intel Xeon).", "Our DFT code, r²SCAN+SOC single point with band energies (92 atoms, 4 k-points, with a search for the band edges over many further k-points): 13 min on 16 vCPUs (Intel Xeon).", "Our DFT code, check of an input that wasn't run, unfinished: 82 s on 32 vCPUs (Intel Xeon)."]}}